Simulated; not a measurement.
{"formula": "U2Co2Sn", "space_group": "P4/mbm", "property": "plasma frequency and Fermi velocity", "method": {"name": "r²SCAN", "program": "The DFT code and BoltzTraP2 26.3.1", "known_error": "In our tests on 28 metals, its plasma frequencies missed the measured ones by 13% in the median and were mostly too high, most of all in the magnets Fe and FeSn, at 1.7 and 2.6 times the measured."}, "notes": ["BoltzTraP2 interpolated the bands from 715 irreducible k-points. The sums over the Fermi surface are at 300 K, without spin–orbit coupling. The plasma frequency is Drude's, unscreened. All electrons are taken to have one mean free path λ, which isn't calculated. Correlations that make electrons heavier are left out.", "In reality an actinide's 5f bands are much changed by spin–orbit coupling and by correlation, which are left out, so these figures are only a rough guide wherever those bands reach the Fermi level.", "These are the figures of the magnetic order that is given, and can change much with that order.", "The remaining notes are on the crystal's structure and ground state.", "r²SCAN puts the magnetic metals Cr, Fe and Co too low in energy beside many of their compounds, so one that has been made can seem unstable, most of all where that element is among its competing phases.", "A partly filled 5f shell has several states in r²SCAN, and a calculation can end in one that is up to 0.1 eV per atom above the lowest, with another gap and another ranking of the magnetic orders. In our tests, r²SCAN's volumes for metals with moments on uranium ran from 4% too small to 7% too large.", "DFT can miss strong correlation in the 5f bands of uranium, so the real states at the Fermi level may be quite different.", "r²SCAN can give a metal moments that are too large, or that the real one lacks, and can choose the wrong order."], "caution": "The crystal's structure or ground state is in some doubt; see the notes after the results.", "values": {"plasma_frequency_eV": 2.91, "rms_fermi_velocity_1e5_m_per_s": 2.47, "resistivity_times_mean_free_path_1e-16_ohm_m2": 16.4, "lowest_plasma_frequency_eV": 2.77, "highest_plasma_frequency_eV": 3.16, "resistivity_times_mean_free_path_along_best_axis_1e-16_ohm_m2": 14.2, "resistivity_times_mean_free_path_along_worst_axis_1e-16_ohm_m2": 17.9, "spin_polarisation_of_current_percent": -44}, "structure": {"cell": {"a": 7.268, "c": 3.54}, "sites": [["U", "4g", 0.1642, 0.6642, 0], ["Co", "4h", 0.3625, 0.8625, 0.5], ["Sn", "2b", 0, 0, 0.5]], "relaxed_in": "r²SCAN", "starting_structure": "a calculated one from the Materials Project"}, "ground_state": {"method": "r²SCAN", "program": "dft", "energy_above_hull_meV_per_atom": 32, "magnetic_order": "ferrimagnetic"}, "notes_on_the_results": {"notes": ["The plasma frequency is 2.77 eV in the ab plane and 3.16 along c, with a root mean square of 2.91.", "The resistivity times λ is 17.9 × 10⁻¹⁶ Ω m² in the ab plane and 14.2 along c, with a harmonic mean of 16.4.", "The mean plasma frequency is 1.54 eV for the majority spin and 2.46 eV for the minority spin, which add in squares. In these sums the two spins have 0.62 and 0.38 states per eV and atom, with root-mean-square velocities of 1.66 and 3.40 × 10⁵ m/s. With one relaxation time, the current's spin polarisation is 44%, in favour of the minority spin.", "The remaining notes are on the crystal's structure and ground state.", "The ground state's moments on uranium are the spins alone, without the orbital moments that spin–orbit coupling brings. The real moments on uranium, and their order, may be quite different, and in many such metals they vanish."]}, "run_times": {"this_property": ["r²SCAN single point with band energies, 8 runs (10 atoms, 448 k-points, spin-polarised): from 56 s (bands at 120 k-points) to 93 s (bands at 285 k-points) on 16 vCPUs (AMD EPYC), summing to 10 min.", "BoltzTraP2, band interpolation and Boltzmann transport, 4 runs (10 atoms): from 5 s (22 bands, 54 irreducible k-points) to 8 s (23 bands, 715 irreducible k-points) on 4 vCPUs (AMD EPYC), summing to 24 s.", "Together these used 2.8 vCPU-hours."]}}